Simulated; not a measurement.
{"formula": "CdCr2O4", "space_group": "Fd-3m", "property": "the electronic and static permittivities, Born charges and optical vibrations at Γ", "method": {"name": "the dielectric response, starting from the crystal as relaxed in r²SCAN+D3", "program": "our DFT code", "run_in": "r²SCAN+D3, with HSE06's ε∞", "as_run": ["Our DFT code calculated the vibrations at Γ and the Born charges in r²SCAN+D3, from the forces and the Berry phases with atoms moved, for the relaxed crystal, in its magnetic order and averaged over that order's domains. Perturbation theory here doesn't take that functional with spin, so the electronic permittivity is HSE06's, on the same structure. In our tests HSE06's electronic permittivity was 5% below the measured one in MnO, and 7 to 25% below PBEsol+U's in four oxides."], "by_quantity": ["birefringence: HSE06, on the structure from r²SCAN+D3, of the electrons alone, at long wavelengths; in size", "electronic permittivity: HSE06, on the structure from r²SCAN+D3", "refractive index: HSE06, on the structure from r²SCAN+D3, of the electrons alone, at long wavelengths"], "in_general": "Perturbation theory gives the electronic permittivity and, except in most magnets, the Born charges. Where it can't take the ground state's functional, another stands in. Harmonic vibrations give the ions' part. Against measurements, r²SCAN's electronic permittivity was typically 5% off (HSE06's 2%), at worst 31% high or 66% low, and the top frequency 3%. Across 120 crystals, r²SCAN's static permittivity was typically 4% off below 20, and 21% above. Our DFT code gives the electrons' response and force constants. A repeat uses VASP. Our own scripts take slopes where runs give only forces or Berry phases, impose symmetry and sum rules, find the modes, and apply Gonze and Lee's formulas."}, "notes": ["Our DFT code calculated the vibrations at Γ and the Born charges in r²SCAN+D3, from the forces and the Berry phases with atoms moved, for the relaxed crystal, in its magnetic order and averaged over that order's domains. Perturbation theory here doesn't take that functional with spin, so the electronic permittivity is HSE06's, on the same structure. In our tests HSE06's electronic permittivity was 5% below the measured one in MnO, and 7 to 25% below PBEsol+U's in four oxides."], "structure": {"origin_choice": 2, "cell": {"a": 8.583}, "sites": [["Cd", "8a", 0.125, 0.125, 0.125], ["Cr", "16d", 0.5, 0.5, 0.5], ["O", "32e", 0.2684, 0.2684, 0.2684]], "relaxed_in": "r²SCAN+D3", "starting_structure": "a measured one from the Crystallography Open Database"}, "values": {"electronic_permittivity": "4.45 (in HSE06, on the structure from r²SCAN+D3)", "static_permittivity": 9.8, "refractive_index": "2.109 (in HSE06, on the structure from r²SCAN+D3)", "birefringence": "0 (in HSE06, on the structure from r²SCAN+D3)", "lowest_optical_vibration_at_Γ_in_cm⁻¹": "133 (in r²SCAN+D3)", "highest_vibration_at_Γ_without_the_longitudinal_shift_in_cm⁻¹": "697 (in r²SCAN+D3)", "highest_vibration_at_Γ_with_the_longitudinal_shift_in_cm⁻¹": 697}, "notes_on_the_results": {"notes": ["Electronic permittivity ε∞, with the ions held: 4.45. Well below the gap and above the vibrations, the mean gives a refractive index of 2.109.", "Born charges in e, as means over directions: Cd +2.38, Cr +3.07 (principal values +2.31, +2.31 and +4.60), O −2.13.", "Static permittivity, with the ions free and the cell held: 9.79. Of the 5.34 that the ions add to the mean, 3.46 comes from the vibration at 458 cm⁻¹ (kinetic energy 66% O and 33% Cr), 0.86 from that at 146 cm⁻¹ (50% Cd, 32% Cr and 18% O) and 0.54 from that at 356 cm⁻¹ (83% Cr). The polar vibrations' mean frequency, weighted by what each adds and taken over inverse squares, is 294 cm⁻¹.", "Optical vibrations at Γ, without the longitudinal shift, in cm⁻¹: 133 (×3), 146* (×3), 198 (×3), 297 (×2), 356* (×3), 404 (×3), 423 (×3), 444 (×2), 448, 457 (×2), 458* (×3), 497 (×3), 600 (×3), 605* (×3), 667, 697. Those marked * are infrared-active. The lowest one's kinetic energy is 96% Cd, and the highest one's 100% O. With the field that a long polar wave brings, the polar vibrations reach 694 cm⁻¹ at most, so the highest frequency is still the 697 of one that isn't polar.", "For comparison, the crystal was relaxed again and calculated wholly in PBEsol, with a U of 2.8 eV on Cr, without dispersion forces. Its volume there is 0.5% larger. That gives a mean electronic permittivity of 5.40 and a static one of 10.4, with the lowest vibration at 128 cm⁻¹."]}, "run_times": {"this_calculation": ["Our DFT code, r²SCAN+D3 finite-difference Γ-point phonons with their ground state (28 atoms, 64 k-points, spin-polarised): 11 min on 16 vCPUs (AMD EPYC).", "Our DFT code, r²SCAN+D3 single point with Berry-phase polarisation, 12 runs (28 atoms, 100 k-points, spin-polarised): 65 s to 6.7 min each on 16 vCPUs, summing to 35 min.", "Our DFT code, HSE06 single point (28 atoms, 18 k-points, spin-polarised): 3.6 min on 16 vCPUs (Intel Xeon).", "Our DFT code, HSE06 DFPT permittivity and Born charges with their ground state (28 atoms, 18 k-points, 144-point k-mesh for the field's response in a reduced basis, 2×2×2 k-mesh for the exact exchange in that response, spin-polarised): 71 min on 32 vCPUs (Intel Xeon).", "Our DFT code, PBEsol+U single point, 2 runs (28 atoms, spin-polarised): 45 s (36 k-points) and 2.1 min (108 k-points) on 4 vCPUs (Intel Xeon).", "Our DFT code, PBEsol+U relaxation (28 atoms, 36 k-points, spin-polarised, 4 steps): 73 s on 16 vCPUs (Intel Xeon).", "Our DFT code, PBEsol+U single point with band energies, 3 runs (28 atoms, 108 k-points, spin-polarised): from 59 s (bands at 60 k-points) to 71 s (bands at 65 k-points) on 16 vCPUs, summing to 3.2 min.", "Our DFT code, PBEsol+U DFPT Γ-point phonons, permittivity and Born charges with their ground state (28 atoms, 64 k-points, 64-point k-mesh for the field's response in a reduced basis, spin-polarised): 22 min on 16 vCPUs (AMD EPYC).", "Together these used 59 vCPU-hours."]}}